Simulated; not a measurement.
{"formula": "ZnMnF6", "space_group": "R-3", "property": "refractive index and optical absorption", "method": {"name": "r²SCAN+U by independent particles, moved to HSE06's gap, without excitons, local fields, phonons or spin–orbit coupling", "program": "dft", "known_error": "We have no test on magnets, and in our tests on 54 other crystals with direct gaps over 1.2 eV, it missed the refractive index measured below the gap by 3% on average."}, "notes": ["In a magnet one shift for all transitions is crude, and those within an ion's own shell, which colour many such crystals, are missing.", "The onsets share the error of HSE06's gap. In our tests on 44 magnetic insulators of 3d metals, HSE06 missed the measured gap, mostly an edge of absorption, by 0.7 eV on average, and was usually too wide.", "Coordinates of k are in the reciprocal axes of the conventional cell.", "The remaining notes are on the crystal's structure and ground state.", "In our tests on five chlorides and bromides, the gap in r²SCAN with a U was up to 1.5 eV too narrow. We have tested no fluoride, whose gap may be several eV too narrow.", "r²SCAN+U can choose the wrong magnetic order, or give one to a crystal that really has none."], "structure": {"cell": {"a": 4.939, "c": 13.283}, "sites": [["Zn", "3a", 0, 0, 0], ["Mn", "3b", 0, 0, 0.5], ["F", "18f", 0.0207, 0.3823, 0.2457]], "relaxed_in": "r²SCAN+U (U = 1.7 eV on Mn)", "starting_structure": "a calculated one from the Materials Project"}, "values": {"refractive_index_at_long_wavelengths": 1.69, "electronic_permittivity": 2.85, "refractive_index_at_589_nm": 1.72, "refractive_index_at_589_nm_by_polarisation": {"across c": 1.72, "along c": 1.73}, "birefringence_at_long_wavelengths": 0.015, "birefringence_at_589_nm": 0.017, "abbe_number": 27, "onset_of_direct_absorption_at_1_per_μm_eV": 4.94, "onset_above_band_gap_eV": 0.12, "onset_of_direct_absorption_at_10_per_μm_eV": 5.09, "direct_absorption_at_589_nm_per_μm": 0, "efficiency_of_an_ideal_solar_cell_0.5_μm_thick_by_direct_absorption_percent": 0.0}, "ground_state": {"method": "r²SCAN+U", "program": "dft", "energy_above_hull_meV_per_atom": 0, "magnetic_order": "ferromagnetic"}, "notes_on_the_results": {"notes": ["Every transition is moved up by 1.64 eV, which makes the least direct gap 4.82 eV, as in HSE06. That is also its band gap.", "The transition across r²SCAN+U's least direct gap, at the zone-boundary point k = (0, 0.5, 1), is forbidden or nearly so: its Kane energy 2|p|²/m is under 0.01 eV. The first transition at that point whose mean Kane energy is 1 eV or more lies 2.97 eV higher.", "The polarisations' onsets lie close together: their spread, from where one reaches 1 per μm to where all do, is 0.03 eV.", "Up to 12 eV, the mean ε₂, smoothed, has peaks of 4.0 at 5.3 eV, 5.1 at 7.0 eV, 2.3 at 8.1 eV and 1.4 at 10.5 eV."]}, "run_times": {"this_property": ["HSE06 single point with band energies (8 atoms, 4×4×4 k-mesh, bands at 1 k-point, spin-polarised): 13 s on 16 vCPUs (AMD EPYC).", "r²SCAN+U single point with independent-particle optics, 2 runs (8 atoms, 8×8×8 k-mesh, spin-polarised): 39 s (1 k-point for the optics, 18 empty bands) and 14 min (28 empty bands) on 4 vCPUs (AMD EPYC).", "Together these used 61 vCPU-minutes."]}}